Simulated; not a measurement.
{"formula": "YSb", "space_group": "Fm-3m", "property": "relaxed structure and ground state", "method": {"name": "RPBE", "program": "dft", "in_general": "The crystal is relaxed with density functional theory in a plane-wave PAW code, using RPBE, a GGA functional, with spin. DFT starts from a learned potential's guess (PET-MAD or PET-OMat) where that lies near the starting structure, and from the starting structure too where the guess goes far. A few collinear magnetic orders are tried wherever a moment survives, and the relaxation keeps the starting symmetry unless such an order lowers it. All this is at 0 K, for perfectly ordered crystals, without zero-point energy, spin–orbit coupling, a Hubbard U or long-range dispersion forces."}, "structure": {"cell": {"a": 6.263}, "sites": [["Y", "4a", 0, 0, 0], ["Sb", "4b", 0.5, 0.5, 0.5]], "relaxed_in": "RPBE", "starting_structure": "a measured one from the Crystallography Open Database", "before_relaxation": {"space_group": "Fm-3m", "cell": {"a": 6.164}, "sites": [["Y", "4a", 0, 0, 0], ["Sb", "4b", 0.5, 0.5, 0.5]]}}, "values": {"volume_Å3_per_atom": 30.71, "density_g_per_cm3": 5.7, "formation_energy_eV_per_atom": -1.163, "band_gap_eV": 0.0, "magnetic_order": "none"}, "measured": ["Measured at an unlisted temperature: a = 6.164 Å (Schmidt and McMasters, Journal of the Less-Common Metals 21, 415, 1970; COD 1539216). The relaxed volume is 4.9% larger."], "notes_on_the_results": {"notes": ["Relaxed YSb: space group Fm-3m, 2 atoms in the primitive cell, 30.71 Å³ per atom, 5.70 g/cm³", "Neighbours: Y has 6 Sb at 3.13 Å [octahedron]. Sb has 6 Y at 3.13 Å [octahedron].", "Formation energy: −1.163 eV per atom, from hcp Y (space group P6_3/mmc) and rhombohedral Sb (space group R-3m).", "Magnetism: no moments. No lower state came from starting with parallel spins.", "Band gap (RPBE): none, so it is a metal. Its electrons could fill whole bands, but these overlap the next by at least 0.99 eV. The density of states at the Fermi level, averaged over about 0.1 eV, is 0.13 per eV per atom."]}, "run_times": {"this_calculation": ["RPBE single point, 4 runs (2 atoms): from 1 s (1,024 k-points, light settings) to 2 s (1,024 k-points, spin-polarised, light settings) on 4 vCPUs (Intel Xeon), summing to 7 s.", "RPBE relaxation, 2 runs (2 atoms): 5 s (12×12×12 k-mesh, 5 steps) and 10 s (15×15×15 k-mesh, 4 steps) on 4 vCPUs.", "RPBE single point with band energies (2 atoms, 9×9×9 k-mesh, bands at 132 k-points): 3 s on 4 vCPUs (Intel Xeon).", "Together these used 1.7 vCPU-minutes."]}}